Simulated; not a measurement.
{"formula": "MgHf2O5", "space_group": "Cmcm", "property": "thermal expansion", "method": {"name": "the quasi-harmonic approximation to first order (Grüneisen's relation), by finite displacements in r²SCAN", "program": "The DFT code for the forces and stresses, with our own scripts for the phonons and their sums", "known_error": "In our test of r²SCAN on 31 insulators without moments, mostly simple and all bonded in three dimensions, the mean coefficient near 300 K was typically 9% from the measured one, and nine in ten were within 20%, while the seven whose axes were compared, all uniaxial, were typically 1 × 10⁻⁶/K off along an axis and 4 at worst, which a crystal that expands more may exceed."}, "notes": ["The phonons are frozen waves at 3 special wavevectors, in supercells of up to 32 atoms, with the crystal pulled and pushed by up to 0.8%.", "The modes and the stiffness are kept as at 0 K, so above 300 K a real crystal's coefficient usually rises further than these do.", "The full quasi-harmonic approximation, which lets the crystal soften as it swells and here, as a simplification, takes each frequency as a straight line in the strain, tends to overshoot in insulators.", "The listed modes are at the volume of 0 K, and their Grüneisen parameters are for pressure from all sides. A single mode's is less sure than a group's, above all at a low frequency.", "Left out are defects, melting and other changes of phase, and any anharmonicity beyond the modes' shift with strain.", "A mean coefficient is over the directions, and at one temperature unless a range is named. The bulk moduli are Reuss's bound. Those at 0 and 300 K are the static lattice's at those temperatures' volumes, so they have only the softening that comes from swelling. The modes are grouped by frequency, and their Grüneisen parameters are weighted by heat capacity. Those, the thermal pressures and any compliances are at the volume of 0 K with zero-point motion, and the mean coefficient is the thermal pressure over three times the modulus there.", "Wavevectors q are in the reciprocal axes of the conventional cell. After ≡ comes the shortest equivalent one.", "The values leave out spin–orbit coupling.", "The remaining notes are on the crystal's structure and ground state.", "The gap in r²SCAN is typically 20 to 30% too narrow, by our tests."], "structure": {"cell": {"a": 3.953, "b": 10.297, "c": 10.407}, "sites": [["Mg", "4c", 0, 0.1854, 0.25], ["Hf", "8f", 0, 0.1369, 0.5684], ["O", "4c", 0, 0.7717, 0.25], ["O", "8f", 0, 0.0491, 0.1136], ["O", "8f", 0, 0.3063, 0.0672]], "relaxed_in": "r²SCAN", "starting_structure": "a guess, made by putting other elements into another crystal's structure, and relaxing or resizing it with learned potentials"}, "values": {"mean_linear_expansion_at_300_K_1e-6_per_K": 5.4, "expansion_by_axis_at_300_K_1e-6_per_K": {"a": 3.7, "b": 4.9, "c": 7.7}, "thermal_pressure_by_axis_at_300_K_MPa_per_K": {"a": 2.4, "b": 2.5, "c": 2.7}, "compliances_at_0_K_per_TPa": {"S11": 4.48, "S22": 4.73, "S33": 4.51, "S12": -1.84, "S13": -0.85, "S23": -0.97}, "mean_linear_expansion_by_temperature_1e-6_per_K": {"100 K": 1.6, "200 K": 4.1, "300 K": 5.4, "400 K": 6.2, "500 K": 6.6, "700 K": 7.0, "1000 K": 7.2, "1300 K": 7.3}, "mean_linear_expansion_from_300_to_1000_K_1e-6_per_K": 6.7, "fully_quasi_harmonic_expansion_at_300_K_1e-6_per_K": 5.6, "mean_gruneisen_parameter_at_300_K": 1.07, "mean_frequency_by_third_of_the_modes_cm-1": {"lowest": 145, "middle": 331, "highest": 601}, "gruneisen_parameter_by_third_of_the_modes": {"lowest": 0.6, "middle": 1.5, "highest": 1.3}, "part_of_mean_expansion_by_third_of_the_modes_1e-6_per_K": {"lowest": 1.2, "middle": 2.7, "highest": 1.5}, "thermal_pressure_at_300_K_MPa_per_K": 2.5, "zero_point_swelling_percent_of_volume": 0.64, "volume_at_300_K_Å3_per_atom": 13.36, "density_at_300_K_g_per_cm3": 7.17, "static_bulk_modulus_GPa": 159, "bulk_modulus_at_0_K_GPa": 156, "bulk_modulus_at_300_K_GPa": 155, "heat_capacity_at_constant_pressure_at_300_K_J_per_K_mol_atoms": 19.2, "specific_heat_at_300_K_J_per_g_K": 0.333, "calculated_wavevectors": [{"at": "q = (0, 0, 1/2)", "percent_of_zone": 25.0, "modes_as_cm-1_and_gruneisen_parameter": [[44, 1.4], [44, 1.4], [50, 0.1], [50, 0.1], [86, 1.3], [86, 1.3], [122, 0.7], [122, 0.7], [152, 1.0], [152, 1.0], [160, -1.6], [160, -1.6], [183, 1.12], [183, 1.12], [216, 1.23], [216, 1.23], [260, -0.58], [260, -0.58], [292, 2.2], [292, 2.2], [318, 1.68], [318, 1.68], [331, 1.18], [331, 1.18], [343, 1.43], [343, 1.43], [348, 3.07], [348, 3.07], [367, 1.35], [367, 1.35], [385, 1.03], [385, 1.03], [457, 0.8], [457, 0.8], [488, 1.04], [488, 1.04], [537, 2.23], [537, 2.23], [592, 1.14], [592, 1.14], [634, 1.55], [634, 1.55], [642, 0.94], [642, 0.94], [705, 1.23], [705, 1.23], [737, 1.1], [737, 1.1]]}, {"at": "q = (1, 0, 1/2) ≡ (0, 1, 1/2)", "percent_of_zone": 25.0, "modes_as_cm-1_and_gruneisen_parameter": [[69, -1.0], [69, -1.0], [90, 0.6], [90, 0.6], [111, 0.2], [111, 0.2], [115, 0.2], [115, 0.2], [145, 1.3], [145, 1.3], [153, -1.3], [153, -1.3], [188, 1.08], [188, 1.08], [216, 0.98], [216, 0.98], [262, -0.28], [262, -0.28], [267, 1.67], [267, 1.67], [288, 2.44], [288, 2.44], [327, 1.8], [327, 1.8], [340, 1.31], [340, 1.31], [348, 3.0], [348, 3.0], [352, 1.22], [352, 1.22], [427, 0.88], [427, 0.88], [462, 1.09], [462, 1.09], [512, 1.02], [512, 1.02], [537, 2.23], [537, 2.23], [564, 0.94], [564, 0.94], [578, 1.29], [578, 1.29], [635, 1.55], [635, 1.55], [722, 1.12], [722, 1.12], [770, 1.06], [770, 1.06]]}, {"at": "q = (1/2, 1/2, 1/2)", "percent_of_zone": 50.0, "modes_as_cm-1_and_gruneisen_parameter": [[89, 0.4], [89, 0.4], [104, 1.0], [104, 1.0], [128, 0.6], [128, 0.6], [158, -0.4], [158, -0.4], [169, 0.9], [169, 0.9], [188, 0.81], [188, 0.81], [209, 1.55], [209, 1.55], [221, 0.96], [221, 0.96], [257, 3.2], [257, 3.2], [261, 1.58], [261, 1.58], [313, 1.95], [313, 1.95], [315, 1.38], [315, 1.38], [363, 0.88], [363, 0.88], [371, 0.97], [371, 0.97], [383, 1.18], [383, 1.18], [400, 0.8], [400, 0.8], [464, 1.33], [464, 1.33], [477, 1.44], [477, 1.44], [489, 1.19], [489, 1.19], [534, 1.34], [534, 1.34], [628, 1.65], [628, 1.65], [697, 1.34], [697, 1.34], [772, 1.17], [772, 1.17], [773, 1.17], [773, 1.17]]}]}, "ground_state": {"method": "r²SCAN", "program": "dft", "energy_above_hull_meV_per_atom": 42, "magnetic_order": "none"}, "notes_on_the_results": {"notes": ["As a check, a set that samples the zone more coarsely (2 special wavevectors, in supercells of up to 32 atoms) gives a mean coefficient of 5.6 × 10⁻⁶/K and a mean Grüneisen parameter of 1.10, both at 300 K. Along an axis the two sets' coefficients differ by up to 0.5 × 10⁻⁶/K. Both sets were chosen by the learned potentials PET-OMAD and PET-MAD, which give 3.3 and 6.1 × 10⁻⁶/K for the mean coefficient at 300 K, on structures that the potentials relaxed and DFT didn't.", "In the coarser set of wavevectors, the Grüneisen parameters of the groups of modes differ by up to 0.10, and their mean frequencies by up to 2%.", "Modes with a negative Grüneisen parameter cancel 6% of what the rest adds to the mean coefficient. In the coarser set that share is 6%.", "In DFT the crystal has no imaginary mode at the wavevectors that were calculated for these numbers, near the volume that zero-point motion gives it. It is stable throughout the zone in the learned potentials PET-OMAD, PET-MAD and PET-OMat, on structures that the potentials relaxed and DFT didn't.", "A separate calculation of its harmonic spectrum, by frozen waves, found no imaginary mode at its own wavevectors."]}, "run_times": {"this_property": ["The learned potential PET-OMAD, relaxation, and quasi-harmonic phonons in supercells (16-atom unit cell): 4.6 min on 4 vCPUs (AMD EPYC).", "The learned potential PET-MAD, relaxation, and quasi-harmonic phonons in supercells (16-atom unit cell): 4.2 min on 4 vCPUs (AMD EPYC).", "The learned potential PET-OMat, relaxation, and quasi-harmonic phonons in supercells (16-atom unit cell): 2.4 min on 4 vCPUs (AMD EPYC).", "r²SCAN single point, 32 runs (16 atoms, 108 k-points): 12 to 26 s each on 4 vCPUs (Intel Xeon), summing to 9.3 min.", "r²SCAN single point, 168 runs (32 atoms, 24 k-points): 6 to 40 s each on 16 vCPUs, summing to 52 min.", "Together these used 15 vCPU-hours."]}}